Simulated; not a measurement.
{"material": "amorphous Ti₀.₉Si₀.₁O₂ on 3C-SiC", "family": "amorphous insulators on silicon, germanium and other cubic channels", "design": {"channel": "3C-SiC", "host": "Ti", "guest": "Si", "share": 0.1, "nitrogen": 0}, "what": "one cell of amorphous Ti₀.₉Si₀.₁O₂", "formula": "Ti32O72Si4", "method": "Quenched from the melt with the learned potential PET-MAD, which also gave the vibrations, and relaxed with its cell in r²SCAN (our DFT code). The gap with vibrations is from one snapshot, so its difference from the gap at rest is noisy. A gap is at Γ. It passes over one filled level for every 20 anions, and up to as many empty ones that are spread over fewer than ten atoms. The number of empty levels that are passed over is 0 in r²SCAN, 0 in HSE06, and in dielectric-dependent PBE0 0 at rest and 2 in the snapshot. So those four gaps may not all end on the same level. With no empty level passed over in each, and the same filled ones, the gaps would be 3.40, 4.60, 5.42 and 5.27 eV. Our DFT code is version 0.2.0, and VASP is version 6.6.1, in our patched build r10. PET-MAD gives forces in two ways, as the gradient of its energy and by a quicker direct prediction, which needn't agree with it. This cell was quenched with the gradient, and the glasses in the method's own check against measurements with the direct forces. The optical permittivity is from r²SCAN in VASP.", "check_against_measurements": {"summary": "This method failed its check, against internal photoemission from one group on 12 channels and photoemission from seven groups on silicon. Between channels, a change in the insulator's conduction edge over the channel's valence edge was 0.68 eV off (root mean square), where 0.5 was allowed and predicting no change gives 0.70. A change of insulator was 0.69 eV off for electrons, against 0.64, and 0.87 for holes, against 0.92. Without silica, both were about twice as far off as predicting no change. Against internal photoemission, the conduction edges of insulators other than silica lay 0.5 eV too low on silicon, on average, and 0.5 eV too high on germanium. Barriers for holes were 0.7 eV too high on average, and Al₂O₃'s and HfO₂'s on silicon 0.9 to 2.3 eV too high. Nine of the alloy channels weren't compared, SiGe among them. The channel's gap, which the barrier for electrons subtracts, is unchecked, as are the density, the permittivity and the bonds.", "properties": {}}, "caveats": ["By our own rule, a cell is partly crystallised if its cations' strongest Bragg peak is over half a perfect crystal's. Glassy ones have 0.15 to 0.4 of it, and some lie between.", "The hybrid's gaps of these glasses can miss those of real films by about 2 eV either way. Silica's is 9.9 eV against a measured 8.9 (Afanas'ev and Stesmans, 2000)."], "quench_ps": 14.4, "partly_crystallised": false, "density_g_cm3": 2.877, "optical_permittivity_zz": 3.914, "gap_ev": {"r2scan": 3.405, "hse06": 4.598, "dielectric_dependent_pbe0": 5.418, "dielectric_dependent_pbe0_with_vibrations": 5.493}, "cations": {"Si": {"anions_around": 4.0, "median_bond_angstrom": 1.625}, "Ti": {"anions_around": 5.094, "median_bond_angstrom": 1.884}}, "largest_force_left_ev_angstrom": 0.021, "structure_from_learned_potential": {"lattice_angstrom": [[11.696, 0.0, 0.0], [0.0, 11.696, 0.0], [0.0, 0.0, 11.696]], "sites_fractional": [["Ti", 0.6629, 0.9913, 0.7144], ["Si", 0.8348, 0.9277, 0.528], ["Ti", 0.0507, 0.3356, 0.4292], ["O", 0.8648, 0.497, 0.9639], ["Ti", 0.0412, 0.3288, 0.1502], ["O", 0.527, 0.6349, 0.0416], ["Ti", 0.3907, 0.6007, 0.9682], ["O", 0.7232, 0.2191, 0.1228], ["O", 0.8603, 0.0358, 0.9994], ["O", 0.2601, 0.8877, 0.8831], ["O", 0.9168, 0.6562, 0.1267], ["Ti", 0.9428, 0.0607, 0.3169], ["O", 0.1272, 0.0755, 0.8462], ["O", 0.4299, 0.6996, 0.5812], ["O", 0.5157, 0.6092, 0.3773], ["O", 0.8767, 0.4048, 0.184], ["O", 0.1962, 0.2944, 0.4773], ["O", 0.5197, 0.9001, 0.6964], ["Si", 0.404, 0.6676, 0.4498], ["Ti", 0.5384, 0.2526, 0.5868], ["Si", 0.0041, 0.502, 0.9406], ["Ti", 0.5555, 0.618, 0.2109], ["O", 0.4936, 0.7966, 0.8717], ["O", 0.4536, 0.2611, 0.1136], ["Ti", 0.8184, 0.5333, 0.1231], ["O", 0.8685, 0.3475, 0.4049], ["O", 0.1117, 0.8339, 0.0719], ["Ti", 0.1685, 0.1693, 0.9602], ["Ti", 0.1559, 0.9493, 0.7579], ["O", 0.7258, 0.9037, 0.4413], ["O", 0.8409, 0.9707, 0.237], ["O", 0.6359, 0.6637, 0.701], ["O", 0.4168, 0.6049, 0.8129], ["O", 0.3265, 0.359, 0.2975], ["O", 0.357, 0.7668, 0.3694], ["Ti", 0.4449, 0.2397, 0.8668], ["O", 0.2208, 0.0475, 0.0465], ["Ti", 0.0121, 0.3525, 0.6992], ["O", 0.4477, 0.3557, 0.483], ["Ti", 0.8126, 0.3791, 0.5526], ["Ti", 0.8648, 0.179, 0.0376], ["O", 0.4725, 0.1544, 0.4771], ["O", 0.3177, 0.9615, 0.6999], ["O", 0.8157, 0.2665, 0.9178], ["O", 0.7043, 0.6051, 0.2114], ["Ti", 0.6016, 0.3229, 0.1281], ["Ti", 0.4267, 0.0192, 0.5792], ["O", 0.8911, 0.8169, 0.9324], ["O", 0.8803, 0.8179, 0.5988], ["O", 0.3236, 0.5535, 0.4374], ["O", 0.1019, 0.0051, 0.6211], ["Ti", 0.2249, 0.074, 0.2052], ["O", 0.6481, 0.3398, 0.2781], ["O", 0.0498, 0.8364, 0.7686], ["O", 0.2855, 0.1106, 0.5358], ["O", 0.0063, 0.4228, 0.5577], ["O", 0.019, 0.1798, 0.4421], ["O", 0.4432, 0.9358, 0.4591], ["O", 0.5635, 0.1009, 0.6453], ["O", 0.3329, 0.4696, 0.0324], ["O", 0.4839, 0.4739, 0.2073], ["Ti", 0.3378, 0.2307, 0.4265], ["O", 0.1988, 0.2522, 0.1346], ["O", 0.7725, 0.1371, 0.3539], ["Ti", 0.8992, 0.7884, 0.7515], ["Ti", 0.7069, 0.994, 0.3165], ["Ti", 0.7191, 0.3851, 0.9127], ["O", 0.3219, 0.1382, 0.3045], ["O", 0.0651, 0.4451, 0.053], ["O", 0.3218, 0.7247, 0.033], ["O", 0.2939, 0.2564, 0.9175], ["O", 0.0221, 0.2231, 0.0099], ["O", 0.4477, 0.0874, 0.8566], ["Ti", 0.7919, 0.2789, 0.2809], ["Ti", 0.1305, 0.1399, 0.5582], ["Ti", 0.2596, 0.872, 0.0423], ["O", 0.7854, 0.0197, 0.62], ["O", 0.6647, 0.8627, 0.0315], ["O", 0.0898, 0.0407, 0.2639], ["O", 0.0506, 0.6324, 0.9335], ["O", 0.082, 0.3854, 0.288], ["O", 0.5616, 0.9806, 0.2683], ["O", 0.93, 0.2017, 0.2045], ["O", 0.7724, 0.5255, 0.58], ["O", 0.1045, 0.2329, 0.6805], ["O", 0.4249, 0.93, 0.0175], ["Ti", 0.3327, 0.3502, 0.1358], ["Ti", 0.9937, 0.7443, 0.0242], ["Si", 0.744, 0.5764, 0.7057], ["Ti", 0.52, 0.8103, 0.0367], ["O", 0.6795, 0.0411, 0.8569], ["O", 0.4621, 0.2893, 0.7219], ["O", 0.7033, 0.4711, 0.7866], ["O", 0.0405, 0.4342, 0.8273], ["O", 0.305, 0.9309, 0.2091], ["O", 0.6819, 0.4457, 0.0591], ["Ti", 0.4112, 0.937, 0.837], ["Ti", 0.4953, 0.7132, 0.7242], ["O", 0.5064, 0.7768, 0.2018], ["O", 0.5788, 0.306, 0.9348], ["Ti", 0.4299, 0.8902, 0.3009], ["O", 0.866, 0.3108, 0.6833], ["Ti", 0.7644, 0.9273, 0.9331], ["Ti", 0.4268, 0.4593, 0.3689], ["O", 0.757, 0.8637, 0.7808], ["O", 0.8583, 0.6382, 0.7544], ["O", 0.6754, 0.3085, 0.5523], ["O", 0.9358, 0.9754, 0.4464]]}, "structure_after_r2scan": {"lattice_angstrom": [[11.489, -0.353, 0.021], [-0.353, 12.073, 0.067], [0.021, 0.067, 11.647]], "sites_fractional": [["Ti", 0.6601, 0.9904, 0.7136], ["Si", 0.8277, 0.9299, 0.5251], ["Ti", 0.0532, 0.3349, 0.4263], ["O", 0.8651, 0.4973, 0.9584], ["Ti", 0.055, 0.3361, 0.1414], ["O", 0.5308, 0.6426, 0.0493], ["Ti", 0.3971, 0.6071, 0.9639], ["O", 0.7275, 0.2033, 0.1203], ["O", 0.8733, 0.0406, 0.9901], ["O", 0.2579, 0.8837, 0.8862], ["O", 0.9127, 0.652, 0.1219], ["Ti", 0.9373, 0.0686, 0.3153], ["O", 0.1345, 0.0724, 0.8554], ["O", 0.427, 0.702, 0.5881], ["O", 0.518, 0.609, 0.3903], ["O", 0.8756, 0.4065, 0.1821], ["O", 0.1965, 0.2937, 0.4844], ["O", 0.5217, 0.8889, 0.7095], ["Si", 0.4038, 0.6599, 0.4597], ["Ti", 0.5441, 0.2442, 0.5775], ["Si", 0.0077, 0.5116, 0.9364], ["Ti", 0.5534, 0.6216, 0.2197], ["O", 0.4868, 0.7874, 0.8832], ["O", 0.453, 0.2716, 0.1153], ["Ti", 0.8137, 0.526, 0.1225], ["O", 0.8742, 0.347, 0.4035], ["O", 0.1072, 0.8355, 0.0752], ["Ti", 0.1787, 0.1712, 0.9641], ["Ti", 0.1558, 0.9556, 0.761], ["O", 0.7133, 0.9086, 0.4408], ["O", 0.8266, 0.9824, 0.2347], ["O", 0.6382, 0.6623, 0.6945], ["O", 0.4215, 0.6022, 0.8092], ["O", 0.3292, 0.3529, 0.3082], ["O", 0.3564, 0.7503, 0.3741], ["Ti", 0.4561, 0.2264, 0.8611], ["O", 0.2329, 0.0643, 0.0604], ["Ti", 0.0147, 0.3597, 0.7019], ["O", 0.4539, 0.3514, 0.4884], ["Ti", 0.8208, 0.3871, 0.5515], ["Ti", 0.8722, 0.1789, 0.0351], ["O", 0.4689, 0.1542, 0.4644], ["O", 0.317, 0.9639, 0.7012], ["O", 0.8289, 0.2727, 0.9206], ["O", 0.7003, 0.5908, 0.2138], ["Ti", 0.6117, 0.3018, 0.112], ["Ti", 0.411, 0.026, 0.5717], ["O", 0.885, 0.8164, 0.9316], ["O", 0.8697, 0.823, 0.595], ["O", 0.3221, 0.5434, 0.4563], ["O", 0.094, 0.0142, 0.6297], ["Ti", 0.223, 0.0421, 0.2136], ["O", 0.6513, 0.3363, 0.2625], ["O", 0.0451, 0.8417, 0.7685], ["O", 0.2786, 0.1175, 0.5416], ["O", 0.0109, 0.4208, 0.5566], ["O", 0.0164, 0.1806, 0.4397], ["O", 0.4178, 0.9357, 0.4571], ["O", 0.556, 0.09, 0.635], ["O", 0.3487, 0.4741, 0.0212], ["O", 0.4607, 0.4904, 0.2185], ["Ti", 0.3339, 0.2305, 0.4238], ["O", 0.2076, 0.2912, 0.1191], ["O", 0.7688, 0.1415, 0.3552], ["Ti", 0.8922, 0.7924, 0.748], ["Ti", 0.6966, 0.0023, 0.3186], ["Ti", 0.7324, 0.3851, 0.9058], ["O", 0.2997, 0.1376, 0.3043], ["O", 0.0671, 0.4564, 0.0481], ["O", 0.3116, 0.7144, 0.0369], ["O", 0.3062, 0.2495, 0.9035], ["O", 0.033, 0.2271, 0.0089], ["O", 0.4528, 0.0765, 0.8595], ["Ti", 0.7946, 0.2802, 0.2779], ["Ti", 0.1198, 0.1472, 0.5648], ["Ti", 0.2626, 0.8526, 0.0435], ["O", 0.7851, 0.02, 0.617], ["O", 0.6704, 0.8719, 0.0355], ["O", 0.0738, 0.0313, 0.2532], ["O", 0.0497, 0.642, 0.9291], ["O", 0.0889, 0.3863, 0.2871], ["O", 0.5492, 0.9798, 0.2673], ["O", 0.9341, 0.2101, 0.2012], ["O", 0.7716, 0.5243, 0.5768], ["O", 0.0886, 0.2338, 0.6872], ["O", 0.4252, 0.9204, 0.0239], ["Ti", 0.3482, 0.3713, 0.1421], ["Ti", 0.9883, 0.7448, 0.0205], ["Si", 0.7414, 0.5762, 0.7015], ["Ti", 0.526, 0.81, 0.0443], ["O", 0.6839, 0.0404, 0.8543], ["O", 0.4773, 0.2754, 0.7164], ["O", 0.6969, 0.4742, 0.786], ["O", 0.0478, 0.4496, 0.8225], ["O", 0.297, 0.9083, 0.2152], ["O", 0.6801, 0.4363, 0.0505], ["Ti", 0.4134, 0.9299, 0.8409], ["Ti", 0.5009, 0.7157, 0.7272], ["O", 0.512, 0.7745, 0.2094], ["O", 0.5928, 0.2885, 0.9315], ["Ti", 0.4249, 0.878, 0.3066], ["O", 0.8606, 0.3313, 0.6934], ["Ti", 0.7721, 0.932, 0.93], ["Ti", 0.4234, 0.4588, 0.3831], ["O", 0.7549, 0.8693, 0.7798], ["O", 0.8571, 0.6428, 0.7508], ["O", 0.6861, 0.3, 0.5445], ["O", 0.9311, 0.9793, 0.4418]]}, "run_times": ["r²SCAN and HSE06 on the channel's crystal in our DFT code (8 atoms): 9 s on 16 vCPUs (AMD EPYC).", "melt and quench of the insulator on the channel with PET-MAD, 10 runs (234 atoms): 900 to 1,662 s each on 16 vCPUs (AMD EPYC, Intel Xeon).", "r²SCAN relaxation of the stack in our DFT code, 10 runs (234 atoms): 97 to 421 s each on 16 vCPUs (AMD EPYC, Intel Xeon).", "melt, quench and vibrations of the glass with PET-MAD, on its energy's gradient, 6 runs (108 atoms): 4,303 to 5,772 s each on 4 vCPUs (AMD EPYC).", "r²SCAN relaxation of the glass in our DFT code, 6 runs (108 atoms): 199 to 371 s each on 16 vCPUs (AMD EPYC, Intel Xeon).", "levels of the glass in our DFT code, once with HSE06 and twice with dielectric-dependent PBE0, 6 runs (108 atoms): 349 to 1,099 s each on 16 vCPUs (AMD EPYC, Intel Xeon)."]}